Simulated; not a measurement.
{"formula": "KMnVCl6", "space_group": "P312", "property": "magnetic ground state among collinear orders", "method": {"name": "r²SCAN+U+rVV10 (U = 1.7 eV on Mn and 1 eV on V)", "program": "dft", "known_error": "On oxides and halides with a U in our tests, it told rightly whether a magnet has a net moment or is an antiferromagnet in 158 of 184, missed measured ordered moments by 0.3 μB on average, and gave an order to 10 of 11 that really have none. Its competing phases and elements may have used any of our builds. Put on one zero, their energies agreed within 0.13 meV per atom in nine of ten, but about one magnetic run in fifty ended in another state."}, "notes": ["The moments are spins alone, and a site's is that within a sphere whose radius is about 0.4 of its atom's shortest bond.", "In our tests on five chlorides and bromides, the gap in r²SCAN with a U was up to 1.5 eV too narrow."], "caution": "Some of these results are doubtful; see the notes after them.", "values": {"magnetic_order": "ferromagnetic", "kind_of_order_is_decided_in_this_method": false, "net_moment_μB_per_formula_unit": 7.0, "magnetisation_T": 0.34, "site_moments_μB": {"Mn": 4.49, "V": 1.77}, "list_of_orders": [{"order": "spins opposed in none of the Mn–V pairs at 3.69 Å, all of the Mn–Mn pairs at 6.76 Å and none of the Mn–V pairs at 7.38 Å", "energy_meV_per_magnetic_atom": 0.0}, {"order": "parallel spins", "energy_meV_per_magnetic_atom": 0}, {"order": "spins opposed in 1/3 of the Mn–V pairs at 3.69 Å, none of the Mn–Mn pairs at 6.76 Å and all of the Mn–V pairs at 7.38 Å", "energy_meV_per_magnetic_atom": 1.8}, {"order": "spins opposed in all of the Mn–V pairs at 3.69 Å, all of the Mn–Mn pairs at 6.76 Å and all of the Mn–V pairs at 7.38 Å", "energy_meV_per_magnetic_atom": 5.6}, {"order": "Mn opposed to V (spins opposed in all of the Mn–V pairs at 3.69 Å, none of the Mn–Mn pairs at 6.76 Å and all of the Mn–V pairs at 7.38 Å)", "energy_meV_per_magnetic_atom": 5.7}]}, "structure": {"cell": {"a": 6.394, "c": 6.761}, "sites": [["K", "1a", 0, 0, 0], ["Mn", "1d", "1/3", "2/3", 0.5], ["V", "1f", "2/3", "1/3", 0.5], ["Cl", "6l", 0.3713, 0.0162, 0.2964]], "relaxed_in": "r²SCAN+U+rVV10 (U = 1.7 eV on Mn and 1 eV on V)", "starting_structure": "a calculated one from the Alexandria database"}, "ground_state": {"method": "r²SCAN+U+rVV10", "program": "dft", "energy_above_hull_meV_per_atom": 17}, "notes_on_the_results": {"notes": ["By their coarse meshes of k-points, the list's energies can be several meV off.", "The magnetic order is undecided, since the lowest states are too close to rank with confidence. One of them has opposed spins and no net moment, and the values are for another.", "This is the lowest state found from nine collinear starts. The list's distances and energies, per Mn or V atom, are from rougher runs with fewer k-points, on the structure relaxed from parallel spins. With the full k-points, and relaxed only where that promised a gain, the best other state lies within 0.1 meV per Mn or V atom of it. The gap depends on the order: in r²SCAN+U+rVV10 and on the same k-points, another state, with opposed spins and no net moment, has a gap that is 0.06 eV wider. In the rougher runs, an opposed order at +1.8 meV per Mn or V atom has a gap in r²SCAN+U+rVV10 that is 0.18 eV wider than parallel spins'. The list leaves out further states, from +1.8 up.", "The electrons with a U may settle in several states, and this is the lowest that a search found in this cell."]}}